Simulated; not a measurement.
{"material": "β-Al₀.₇₅In₀.₅Ga₀.₇₅O₃/β-Al₀.₅In₀.₂₅Ga₁.₂₅O₃ on β-Al₀.₇₅In₀.₅Ga₀.₇₅O₃(001)", "family": "junctions of β-Ga₂O₃'s alloys", "design": {"substrate": "beta-Al0.75In0.5Ga0.75O3", "face": "001", "first": "beta-Al0.75In0.5Ga0.75O3", "second": "beta-Al0.5In0.25Ga1.25O3"}, "junction": "β-Al₀.₇₅In₀.₅Ga₀.₇₅O₃/β-Al₀.₅In₀.₂₅Ga₁.₂₅O₃ on β-Al₀.₇₅In₀.₅Ga₀.₇₅O₃(001)", "structure": "β-gallia", "substrate": "β-Al₀.₇₅In₀.₅Ga₀.₇₅O₃", "face": "(001)", "method": {"program": "dft", "version": "0.2.0 for most permittivities and relaxations of superlattices", "settings": "PAW at 520 eV. Each layer is relaxed in r²SCAN as a strained bulk crystal. Its band edges are those of a dielectric-dependent hybrid, which is PBE0 with its share of exact exchange set once to the inverse of the layer's electronic permittivity in r²SCAN. r²SCAN adds the shifts from a finer k-mesh and from spin–orbit coupling. The potentials at the atoms of an r²SCAN superlattice line up the two layers, whose middles are held while the interfaces relax, and the barriers are the mean of its two interfaces'."}, "check_against_measurements": {"summary": "The barrier for electrons was compared with 10 measured junctions of β-(Al,Ga)₂O₃ on β-Ga₂O₃ (Bhuiyan et al., 2020, 2021 and 2023; Wakabayashi et al., 2018), each a valence offset from photoemission plus measured gaps, with up to 52% Al, which was rounded to eighths. Its mean error was 0.07 eV in a value and 0.12 eV in a change between two junctions, but nine of the ten come from one laboratory and are uncertain by 0.15 to 0.2 eV, and four are on (100), which isn't offered here since its calculated value depends by up to 0.2 eV on where the alloy's cell is cut. The barrier for holes, on which the type of alignment rests, failed its check, and the face's effect, alloys with In or more Al, other substrates and the gaps are unchecked.", "properties": {"barrier for electrons": {"bar": "met", "least_change_taken_as_resolved": "0.2 eV"}}, "failed": {"barrier for holes": "an error in a change of 0.133 eV, against a bar of 0.06 and 0.125 for predicting no change"}}, "warnings": "An alloy is one small ordered cell, the interfaces are undoped, and the atoms don't vibrate. Whether a layer could be grown, or would relax its strain, separate or take another structure, is untested.", "definitions": "The barrier for electrons is the second layer's conduction edge less the first's, and that for holes is the first's valence edge less the second's. Of the four methods, the last is the result, and the only one that the check against measurements speaks of. The substrate only sets the lattice in the plane. Strain is positive under tension, against a lattice that in an alloy is interpolated linearly between calculated ones.", "barriers_from_the_first_layer_into_the_second_eV": {"r²SCAN": {"electrons": 0.053, "holes": 0.006}, "HSE06": {"electrons": 0.083, "holes": 0.006}, "dielectric-dependent hybrid": {"electrons": 0.067, "holes": -0.032}, "that hybrid with spin–orbit coupling": {"electrons": 0.067, "holes": -0.032}}, "calculated_alignment": "between straddling and staggered, as one barrier is under 0.1 eV", "layers": [{"material": "β-Al₀.₇₅In₀.₅Ga₀.₇₅O₃", "is_an_ordered_model_of_an_alloy": true, "strains_along_the_cell_vectors_in_the_plane_percent": [0.0, 0.0], "principal_strains_in_the_plane_percent": [-0.0, 0.0], "strain_along_the_growth_percent": 0.46, "mean_bonds_A": {"In–O": 2.142, "Al–O": 1.978, "Al–O in tetrahedra": 1.803, "Ga–O in tetrahedra": 1.842}, "electronic_permittivity_r2scan": 3.53, "share_of_exact_exchange": 0.283, "orbitals_of_the_edges_r2scan": {"valence": {"O 2p": 0.97, "Al 3p": 0.011, "Ga 4p": 0.005}, "conduction": {"O 2s": 0.272, "O 2p": 0.106, "In 5s": 0.237, "In 5p": 0.015, "Al 3s": 0.092, "Al 3p": 0.006, "Ga 4s": 0.267, "Ga 4p": 0.005}}, "gap_eV": {"r²SCAN": 2.828, "HSE06": 3.894, "dielectric-dependent hybrid": 4.94, "that hybrid with spin–orbit coupling": 4.942}, "structure_before_relaxing_A": {"symbols": ["O", "O", "O", "O", "O", "O", "O", "O", "O", "O", "O", "O", "In", "Al", "In", "Al", "Al", "Ga", "Ga", "Ga"], "cell": [[12.45, 0.0, 0.0], [0.0, 3.084, 0.0], [-1.307134, 0.0, 5.694914]], "positions": [[1.910465, 0.0, 0.626441], [8.135465, 1.542, 0.626441], [5.839267, 0.0, 1.463593], [12.064267, 1.542, 1.463593], [9.724932, 0.0, 2.488678], [3.499932, 1.542, 2.488678], [1.417933, 0.0, 3.206237], [7.642933, 1.542, 3.206237], [5.303599, 0.0, 4.231321], [-0.921401, 1.542, 4.231321], [9.232401, 0.0, 5.068474], [3.007401, 1.542, 5.068474], [7.80656, 0.0, 1.788203], [1.58156, 1.542, 1.788203], [3.336306, 0.0, 3.906711], [9.561306, 1.542, 3.906711], [11.061537, 0.0, 1.167457], [4.836537, 1.542, 1.167457], [0.081328, 0.0, 4.527457], [6.306328, 1.542, 4.527457]]}, "structure_after_relaxing_A": {"symbols": ["O", "O", "O", "O", "O", "O", "O", "O", "O", "O", "O", "O", "In", "Al", "In", "Al", "Al", "Ga", "Ga", "Ga"], "cell": [[12.45, 0.0, 0.0], [0.0, 3.084, 0.0], [-1.297388, 0.0, 5.721141]], "positions": [[1.708773, -0.0, 0.618078], [8.243348, 1.542, 0.564816], [5.731296, -0.0, 1.460956], [12.016004, 1.542, 1.434242], [9.932262, 0.0, 2.58618], [3.316132, 1.542, 2.294601], [1.245405, -0.0, 3.086074], [7.85273, 1.542, 3.432049], [5.43486, 0.0, 4.239164], [-0.924081, 1.542, 4.265375], [9.452108, 0.0, 5.168558], [2.894796, 1.542, 5.146222], [7.867238, 0.0, 1.896537], [1.406737, 1.542, 1.709791], [3.311372, -0.0, 3.81626], [9.711632, 1.542, 4.042656], [11.134221, -0.0, 1.209223], [4.762191, 1.542, 1.135268], [0.034375, 0.0, 4.528259], [6.394723, 1.542, 4.577097]]}}, {"material": "β-Al₀.₅In₀.₂₅Ga₁.₂₅O₃", "is_an_ordered_model_of_an_alloy": true, "strains_along_the_cell_vectors_in_the_plane_percent": [1.02, 0.98], "principal_strains_in_the_plane_percent": [0.98, 1.02], "strain_along_the_growth_percent": -0.38, "mean_bonds_A": {"In–O": 2.144, "Al–O": 1.97, "Ga–O": 2.011, "Ga–O in tetrahedra": 1.853}, "electronic_permittivity_r2scan": 3.61, "share_of_exact_exchange": 0.277, "orbitals_of_the_edges_r2scan": {"valence": {"O 2p": 0.984, "Ga 3d": 0.009}, "conduction": {"O 2s": 0.291, "O 2p": 0.062, "In 5s": 0.133, "Al 3s": 0.08, "Ga 4s": 0.423, "Ga 4p": 0.006}}, "gap_eV": {"r²SCAN": 2.886, "HSE06": 3.983, "dielectric-dependent hybrid": 4.976, "that hybrid with spin–orbit coupling": 4.977}, "structure_before_relaxing_A": {"symbols": ["O", "O", "O", "O", "O", "O", "O", "O", "O", "O", "O", "O", "In", "Al", "Ga", "Al", "Ga", "Ga", "Ga", "Ga"], "cell": [[12.45, 0.0, 0.0], [0.0, 3.084, 0.0], [-1.337773, 0.0, 5.622349]], "positions": [[1.907095, 0.0, 0.618458], [8.132095, 1.542, 0.618458], [5.831392, 0.0, 1.444944], [12.056392, 1.542, 1.444944], [9.711543, 0.0, 2.456966], [3.486543, 1.542, 2.456966], [1.400684, 0.0, 3.165382], [7.625684, 1.542, 3.165382], [5.280834, 0.0, 4.177405], [-0.944166, 1.542, 4.177405], [9.205132, 0.0, 5.003891], [2.980132, 1.542, 5.003891], [7.796939, 0.0, 1.765418], [1.571939, 1.542, 1.765418], [3.315287, 0.0, 3.856931], [9.540287, 1.542, 3.856931], [11.055256, 0.0, 1.152582], [4.830256, 1.542, 1.152582], [0.05697, 0.0, 4.469767], [6.28197, 1.542, 4.469767]]}, "structure_after_relaxing_A": {"symbols": ["O", "O", "O", "O", "O", "O", "O", "O", "O", "O", "O", "O", "In", "Al", "Ga", "Al", "Ga", "Ga", "Ga", "Ga"], "cell": [[12.45, 0.0, 0.0], [0.0, 3.084, 0.0], [-1.367975, 0.0, 5.634364]], "positions": [[1.824094, -0.0, 0.661484], [8.169446, 1.542, 0.472862], [5.666368, -0.0, 1.379488], [12.135814, 1.542, 1.490141], [9.842215, 0.0, 2.579561], [3.342714, 1.542, 2.390857], [1.347235, -0.0, 3.145149], [7.72382, 1.542, 3.339975], [5.204038, -0.0, 4.097096], [-0.959945, 1.542, 4.226543], [9.368714, 0.0, 5.053383], [2.928776, 1.542, 4.944989], [7.782821, -0.0, 1.802474], [1.514102, 1.542, 1.770915], [3.240463, -0.0, 3.800076], [9.640095, 1.542, 3.961745], [11.146565, 0.0, 1.221286], [4.689782, 1.542, 1.098546], [0.025623, -0.0, 4.497105], [6.187514, 1.542, 4.409961]]}}], "superlattice": {"thicknesses_A": {"β-Al₀.₅In₀.₂₅Ga₁.₂₅O₃": 14.1, "β-Al₀.₇₅In₀.₅Ga₀.₇₅O₃": 14.3}, "atoms_held": [1, 4, 7, 10, 13, 16, 19, 21, 23, 25, 26, 28, 31, 34, 37, 39, 41, 44, 46, 48, 51, 53, 54, 56, 58, 60, 63, 66, 69, 72, 75, 78, 80, 82, 85, 88, 91, 93, 95, 98], "structure_before_relaxing_A": {"symbols": ["O", "O", "O", "O", "O", "O", "O", "O", "O", "O", "O", "O", "O", "O", "O", "O", "O", "O", "O", "O", "O", "O", "O", "O", "O", "O", "O", "O", "O", "O", "In", "In", "In", "Al", "Al", "Al", "Ga", "Ga", "Al", "Al", "Ga", "Ga", "Ga", "Ga", "Ga", "Ga", "Ga", "Ga", "Ga", "Ga", "O", "O", "O", "O", "O", "O", "O", "O", "O", "O", "O", "O", "O", "O", "O", "O", "O", "O", "O", "O", "O", "O", "O", "O", "O", "O", "O", "O", "O", "O", "In", "In", "Al", "Al", "In", "In", "In", "Al", "Al", "Al", "Al", "Al", "Ga", "Ga", "Ga", "Ga", "Ga", "Ga", "Ga", "Ga"], "cell": [[12.45, 0.0, 0.0], [0.0, 3.084, 0.0], [5.786592, 0.0, 28.388762]], "positions": [[1.824094, 0.0, 0.661484], [12.906119, 0.0, 6.295848], [11.538144, 0.0, 11.930212], [8.169446, 1.542, 0.472862], [6.801471, 1.542, 6.107226], [5.433496, 1.542, 11.74159], [5.666368, 0.0, 1.379488], [4.298393, 0.0, 7.013852], [2.930418, 0.0, 12.648216], [12.135814, 1.542, 1.490141], [10.767839, 1.542, 7.124505], [9.399864, 1.542, 12.758869], [9.842215, 0.0, 2.579561], [8.47424, 0.0, 8.213925], [7.106265, 0.0, 13.848289], [3.342714, 1.542, 2.390857], [1.974739, 1.542, 8.025221], [13.056764, 1.542, 13.659585], [1.347235, 0.0, 3.145149], [12.42926, 0.0, 8.779513], [7.72382, 1.542, 3.339975], [6.355845, 1.542, 8.974339], [5.204038, 0.0, 4.097096], [3.836063, 0.0, 9.73146], [11.490055, 1.542, 4.226543], [10.12208, 1.542, 9.860907], [9.368714, 0.0, 5.053383], [8.000739, 0.0, 10.687747], [2.928776, 1.542, 4.944989], [14.010801, 1.542, 10.579353], [7.782821, 0.0, 1.802474], [6.414846, 0.0, 7.436838], [5.046871, 0.0, 13.071202], [1.514102, 1.542, 1.770915], [12.596127, 1.542, 7.405279], [11.228152, 1.542, 13.039643], [3.240463, 0.0, 3.800076], [14.322488, 0.0, 9.43444], [9.640095, 1.542, 3.961745], [8.27212, 1.542, 9.596109], [11.146565, 0.0, 1.221286], [9.77859, 0.0, 6.85565], [8.410615, 0.0, 12.490014], [4.689782, 1.542, 1.098546], [3.321807, 1.542, 6.73291], [14.403832, 1.542, 12.367274], [12.475623, 0.0, 4.497105], [11.107648, 0.0, 10.131469], [6.187514, 1.542, 4.409961], [4.819539, 1.542, 10.044325], [10.090141, 0.0, 17.564559], [8.792753, 0.0, 23.2857], [4.174716, 1.542, 17.511297], [15.327328, 1.542, 23.232438], [14.112664, 0.0, 18.407437], [12.815276, 0.0, 24.128578], [7.947372, 1.542, 18.380723], [6.649984, 1.542, 24.101864], [5.86363, 0.0, 19.532661], [17.016242, 0.0, 25.253802], [11.6975, 1.542, 19.241082], [10.400112, 1.542, 24.962223], [10.924161, 0.0, 14.311414], [9.626773, 0.0, 20.032555], [8.329385, 0.0, 25.753696], [5.081486, 1.542, 14.657389], [16.234098, 1.542, 20.37853], [14.93671, 1.542, 26.099671], [15.113616, 0.0, 15.464504], [13.816228, 0.0, 21.185645], [12.51884, 0.0, 26.906786], [8.754675, 1.542, 15.490715], [7.457287, 1.542, 21.211856], [6.159899, 1.542, 26.932997], [6.680864, 0.0, 16.393898], [5.383476, 0.0, 22.115039], [16.536088, 0.0, 27.83618], [12.573552, 1.542, 16.371562], [11.276164, 1.542, 22.092703], [9.978776, 1.542, 27.813844], [16.248606, 0.0, 18.843018], [14.951218, 0.0, 24.564159], [9.788105, 1.542, 18.656272], [8.490717, 1.542, 24.377413], [12.990128, 0.0, 15.0416], [11.69274, 0.0, 20.762741], [10.395352, 0.0, 26.483882], [6.940388, 1.542, 15.267996], [5.643, 1.542, 20.989137], [16.795612, 1.542, 26.710278], [7.065589, 0.0, 18.155704], [5.768201, 0.0, 23.876845], [13.143559, 1.542, 18.081749], [11.846171, 1.542, 23.80289], [9.713131, 0.0, 15.753599], [8.415743, 0.0, 21.47474], [7.118355, 0.0, 27.195881], [3.623479, 1.542, 15.802437], [14.776091, 1.542, 21.523578], [13.478703, 1.542, 27.244719]]}, "structure_after_relaxing_A": {"symbols": ["O", "O", "O", "O", "O", "O", "O", "O", "O", "O", "O", "O", "O", "O", "O", "O", "O", "O", "O", "O", "O", "O", "O", "O", "O", "O", "O", "O", "O", "O", "In", "In", "In", "Al", "Al", "Al", "Ga", "Ga", "Al", "Al", "Ga", "Ga", "Ga", "Ga", "Ga", "Ga", "Ga", "Ga", "Ga", "Ga", "O", "O", "O", "O", "O", "O", "O", "O", "O", "O", "O", "O", "O", "O", "O", "O", "O", "O", "O", "O", "O", "O", "O", "O", "O", "O", "O", "O", "O", "O", "In", "In", "Al", "Al", "In", "In", "In", "Al", "Al", "Al", "Al", "Al", "Ga", "Ga", "Ga", "Ga", "Ga", "Ga", "Ga", "Ga"], "cell": [[12.45, 0.0, 0.0], [0.0, 3.084, 0.0], [5.786592, 0.0, 28.388762]], "positions": [[1.778573, -0.0, 0.646051], [12.906119, 0.0, 6.295848], [11.510332, -0.0, 11.902719], [8.274011, 1.542, 0.526051], [6.801471, 1.542, 6.107226], [5.412156, 1.542, 11.759142], [5.696899, 0.0, 1.374885], [4.298393, 0.0, 7.013852], [2.958062, -0.0, 12.70027], [12.108125, 1.542, 1.477229], [10.767839, 1.542, 7.124505], [9.369974, 1.542, 12.717472], [9.856507, 0.0, 2.590205], [8.47424, 0.0, 8.213925], [7.127654, -0.0, 13.874472], [3.326218, 1.542, 2.404674], [1.974739, 1.542, 8.025221], [13.054186, 1.542, 13.542749], [1.336133, -0.0, 3.13837], [12.42926, 0.0, 8.779513], [7.727142, 1.542, 3.353002], [6.355845, 1.542, 8.974339], [5.201781, 0.0, 4.086527], [3.836063, 0.0, 9.73146], [11.494652, 1.542, 4.236701], [10.12208, 1.542, 9.860907], [9.368714, 0.0, 5.053383], [7.983718, -0.0, 10.679689], [2.928776, 1.542, 4.944989], [14.031869, 1.542, 10.571849], [7.802163, -0.0, 1.831377], [6.414846, 0.0, 7.436838], [5.090449, 0.0, 13.107484], [1.488998, 1.542, 1.748972], [12.596127, 1.542, 7.405279], [11.183115, 1.542, 12.99135], [3.221791, -0.0, 3.802049], [14.322488, 0.0, 9.43444], [9.654865, 1.542, 3.963351], [8.27212, 1.542, 9.596109], [11.125515, 0.0, 1.185178], [9.77859, 0.0, 6.85565], [8.389292, -0.0, 12.487163], [4.695897, 1.542, 1.157455], [3.321807, 1.542, 6.73291], [14.46354, 1.542, 12.33594], [12.475623, 0.0, 4.497105], [11.09815, 0.0, 10.113465], [6.187514, 1.542, 4.409961], [4.824878, 1.542, 10.049208], [10.091756, -0.0, 17.56929], [8.792753, 0.0, 23.2857], [4.192061, 1.542, 17.520841], [15.327328, 1.542, 23.232438], [14.112664, 0.0, 18.407437], [12.815635, 0.0, 24.114892], [7.947372, 1.542, 18.380723], [6.647517, 1.542, 24.106124], [5.86363, 0.0, 19.532661], [17.02169, 0.0, 25.244816], [11.6975, 1.542, 19.241082], [10.404853, 1.542, 24.970831], [10.9805, 0.0, 14.354732], [9.626773, 0.0, 20.032555], [8.327744, -0.0, 25.754382], [5.084775, 1.542, 14.653038], [16.234098, 1.542, 20.37853], [14.937784, 1.542, 26.069183], [15.141268, 0.0, 15.487796], [13.816228, 0.0, 21.185645], [12.52022, 0.0, 26.884767], [8.757926, 1.542, 15.494931], [7.457287, 1.542, 21.211856], [6.177183, 1.542, 26.960635], [6.67006, -0.0, 16.414471], [5.383476, 0.0, 22.115039], [16.525415, 0.0, 27.7597], [12.589148, 1.542, 16.382615], [11.276164, 1.542, 22.092703], [9.928557, 1.542, 27.820377], [16.248606, 0.0, 18.843018], [14.940113, -0.0, 24.552404], [9.788105, 1.542, 18.656272], [8.492749, 1.542, 24.384161], [13.040335, 0.0, 15.069267], [11.69274, 0.0, 20.762741], [10.390157, -0.0, 26.501449], [6.931882, 1.542, 15.297797], [5.643, 1.542, 20.989137], [16.816785, 1.542, 26.657027], [7.066395, -0.0, 18.168217], [5.768201, 0.0, 23.876845], [13.146142, 1.542, 18.091913], [11.846171, 1.542, 23.80289], [9.728449, 0.0, 15.757529], [8.415743, 0.0, 21.47474], [7.146789, 0.0, 27.225402], [3.648175, 1.542, 15.811216], [14.776091, 1.542, 21.523578], [13.482886, 1.542, 27.216028]]}}, "run_times": ["r²SCAN relaxation of a strained layer in the DFT code, 2 runs (20 atoms): 32 to 33 s each on 16 vCPUs (AMD EPYC).", "r²SCAN bands and permittivity of a strained layer in the DFT code, 2 runs (20 atoms): 109 to 159 s each on 16 vCPUs (AMD EPYC, Intel Xeon).", "r²SCAN, HSE06, dielectric-dependent hybrid and spin–orbit levels of a strained layer in the DFT code, 2 runs (20 atoms): 75 to 134 s each on 16 vCPUs (AMD EPYC, Intel Xeon).", "r²SCAN relaxation of the superlattice (100 atoms): 150 s on 16 vCPUs (Intel Xeon)."]}